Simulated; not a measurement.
{"formula": "Rb2AuInBr6", "space_group": "P1", "property": "Mössbauer parameters", "of": {"nucleus": "197Au"}, "method": {"name": "r²SCAN+rVV10", "program": "dft", "known_error": "Those of linear gold(I) were 11 to 38% too small, and those of square-planar gold(III) up to 1.9 mm/s off, most of all where the measured one is near zero."}, "notes": ["Spin–orbit coupling is left out, which can move the gradients at and beside Au and In. In our tests it moved some heavy elements' by next to nothing, and Bi's in Bi₂Se₃ by over half.", "The remaining notes are on the crystal's structure and ground state.", "In our tests on compounds of Rh, Ir, Pd, Pt or Au with oxygen or a halogen, the gap in r²SCAN+rVV10 was typically 30 to 50% narrower than HSE06's, which may itself be too wide."], "caution": "The crystal's structure or ground state is in some doubt; see the notes after the results.", "structure": {"cell": {"a": 7.605, "b": 7.666, "c": 7.789, "alpha": 61.67, "beta": 63.19, "gamma": 59.08}, "sites": [["Rb", "1a", 0, 0, 0], ["Rb", "1a", 0.5475, 0.4854, 0.4721], ["Au", "1a", 0.2783, 0.0228, 0.2338], ["In", "1a", 0.7766, 0.706, 0.7439], ["Br", "1a", 0.0665, 0.4461, 0.539], ["Br", "1a", 0.0329, 0.9663, 0.5659], ["Br", "1a", 0.4904, 0.5385, 0.9619], ["Br", "1a", 0.5261, 0.0639, 0.9019], ["Br", "1a", 0.5976, 0.9772, 0.4463], ["Br", "1a", 0.9594, 0.5242, 0.0365]], "relaxed_in": "r²SCAN+rVV10", "starting_structure": "a calculated one from the Alexandria database"}, "values": {"sites": {"Au": {"isomer_shift_mm_per_s": null, "quadrupole_splitting_mm_per_s": -3.89, "Vzz_1e21_V_per_m2": -36.4, "asymmetry": 0.23, "Vzz_axis": "towards a neighbouring Br"}}}, "ground_state": {"method": "r²SCAN+rVV10", "program": "dft", "energy_above_hull_meV_per_atom": 52, "magnetic_order": "none"}, "notes_on_the_results": {"notes": ["The parameters are for atoms at rest. Velocities are for the γ ray of 77.3 keV. The splitting has the sign of eQVzz, for the ground level's tabulated quadrupole moment Q of +547 mb (Stone, IAEA, INDC(NDS)-0833, 2021).", "At Au the isomer shift comes out as +0.33 mm/s.", "By Löwdin's projections in the DFT code, Au's d orbitals hold 9.75 electrons, and dxy + dx²−y² − (dxz + dyz)/2 − dz² is +0.21, with z along the axis of Vzz. These counts move charge from anions to cations, so they compare only between sites with like neighbours, and to about 0.03 electron. A positive imbalance makes Vzz more positive, but uneven p orbitals, which aren't counted, often outweigh it.", "The isomer shift is against a source in Pt, from the density at the nucleus by a straight line that is fitted to the measured shifts of 12 sites. It misses those by nearly a fifth of their range, so the shift isn't given as a value.", "The remaining notes are on the crystal's structure and ground state.", "The crystal's relaxation moved far from the starting structure."]}, "run_times": {"this_property": ["r²SCAN+rVV10 single point with electric field gradients (10 atoms, 5×5×5 k-mesh): 77 s on 4 vCPUs (Intel Xeon).", "r²SCAN+rVV10 single point (10 atoms, 5×5×5 k-mesh): 32 s on 16 vCPUs (Intel Xeon).", "Together these used 14 vCPU-minutes."]}}